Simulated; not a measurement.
{"formula": "La4PdTe3", "space_group": "Cmmm", "property": "relaxed structure and formation energy", "method": {"name": "r²SCAN+rVV10", "program": "dft"}, "notes": ["A learned potential took the relaxation's first steps, and DFT finished it. No distortion of lower symmetry was looked for, except any that an order of spins or orbitals brings, so the crystal may be unstable against one.", "The values with spin–orbit coupling rest on a further run, with no atom moved. All the others leave it out.", "The hull is built from a list of measured and predicted phases of these elements, in the same method. Most of those were relaxed by a learned potential and then loosely by DFT, which in a few left the potential's cell as it was.", "In our tests the cohesive energies of 22 transition metals missed by 0.4 eV per atom on average, and a compound carries its elements' errors in proportion.", "The states at the Fermi level are averaged over about 0.1 eV.", "A label such as La1 counts that element's sites, in the structure's order.", "Our list of phases has no other structure of this formula, so none was compared."], "values": {"formation_energy_eV_per_atom": -1.537, "energy_above_hull_meV_per_atom": 50, "cohesive_energy_eV_per_atom": 5.15, "band_gap_eV": 0.0, "states_at_fermi_level_per_eV_per_atom": 0.64, "unenhanced_sommerfeld_coefficient_mJ_per_K2_per_mol_of_atoms": 1.52, "density_g_per_cm3": 6.67, "volume_Å3_per_atom": 32.53, "magnetic_order": "none", "formation_energy_with_spin_orbit_eV_per_atom": -1.532, "band_gap_with_spin_orbit_eV": 0.0, "states_at_fermi_level_with_spin_orbit_per_eV_per_atom": 0.64, "dimensions_of_bonding": 3, "is_polar": false, "nearest_neighbours_Å": {"La–Pd": 3.0, "La–Te": 3.18}, "neighbours": {"La1": "2 Pd at 3.00 Å and 4 Te (2 at 3.24 and 2 at 3.37 Å)", "La2": "5 Te (4 at 3.18 and 1 at 3.26 Å) and 1 Pd at 3.19 Å", "Pd": "6 La (4 at 3.00 and 2 at 3.19 Å) [octahedron, angles 86 to 94°]", "Te1": "6 La (2 at 3.26 and 4 at 3.37 Å)", "Te2": "6 La (4 at 3.18 and 2 at 3.24 Å)"}, "lowest_mixture_of_other_formulas": [{"formula": "LaTe", "space_group": "Fm-3m", "share_of_atoms": 0.75, "formation_energy_eV_per_atom": -1.842, "structure_is_from": "the Materials Project"}, {"formula": "LaPd", "space_group": "Cmcm", "share_of_atoms": 0.25, "formation_energy_eV_per_atom": -0.822, "structure_is_from": "the Materials Project"}], "energy_above_that_mixture_meV_per_atom": 50}, "structure": {"cell": {"a": 9.171, "b": 12.908, "c": 4.396}, "sites": [["La", "4g", 0.2781, 0, 0], ["La", "4j", 0, 0.2528, 0.5], ["Pd", "2c", 0.5, 0, 0.5], ["Te", "2d", 0, 0, 0.5], ["Te", "4e", 0.25, 0.25, 0]], "relaxed_in": "r²SCAN+rVV10", "before_relaxation": {"source": "a guess, made by putting other elements into a known structure and scaling its cell", "space_group": "Cmmm", "cell": {"a": 9.21, "b": 12.915, "c": 4.4}, "sites": [["La", "4g", 0.2817, 0, 0], ["La", "4j", 0, 0.2556, 0.5], ["Pd", "2c", 0.5, 0, 0.5], ["Te", "2d", 0, 0, 0.5], ["Te", "4e", 0.25, 0.25, 0]]}}, "notes_on_the_results": {"notes": ["Through its 4 Te, La1 shares edges with 5 La, and corners with 10 La (La–Te–La 82 to 180°). Through its 5 Te, La2 shares edges with 8 La, and corners with 9 La (La–Te–La 86 to 180°). That count leaves out Pd.", "The formation energy is relative to double hcp La, fcc Pd (ferromagnetic in r²SCAN+rVV10, unlike the real metal; the moments lower that metal by about 10 meV per Pd atom) and trigonal Te.", "No lower state came from starting with parallel or opposed spins."], "on_the_method": {"known_error": "On compounds with a large volume per atom in our tests, it missed measured formation enthalpies by 0.06 eV per atom and volumes by 1.7% on average. Its competing phases and elements may have used any of our builds. Put on one zero, their energies agreed within 0.13 meV per atom in nine of ten, but about one magnetic run in fifty ended in another state."}}, "run_times": {"relaxation_and_ground_state": ["The learned potential PET-MAD, first guess at the structure, which DFT may not use (8 atoms): 13 s on 4 vCPUs (Intel Xeon).", "r²SCAN+rVV10 single point, 8 runs (8 atoms): from 11 s (120 k-points, light settings) to 28 s (336 k-points) on 4 vCPUs, summing to 2.7 min.", "r²SCAN+rVV10 single point, 4 runs (spin-polarised, light settings): from 11 s (8 atoms, 120 k-points) to 36 s (16 atoms, 64 k-points) on 16 vCPUs, summing to 89 s.", "r²SCAN+rVV10 relaxation (8 atoms, 144 k-points, 6 steps): 8 s on 16 vCPUs (AMD EPYC).", "r²SCAN+rVV10 single point with band energies (8 atoms, 180 k-points, bands at 166 k-points): 10 s on 16 vCPUs (AMD EPYC).", "r²SCAN+rVV10 single point with density of states (8 atoms, 105 k-points, 840-point k-mesh for the density of states): 10 s on 16 vCPUs (AMD EPYC).", "r²SCAN+rVV10+SOC single point with density of states (8 atoms, 105 k-points, 840-point k-mesh for the density of states): 40 s on 16 vCPUs (AMD EPYC).", "Together these used 53 vCPU-minutes."]}}